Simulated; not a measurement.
{"formula": "BaY2ZnO5", "space_group": "Pnma", "property": "electronic permittivity and Born charges", "method": {"name": "HSE06 perturbation theory, with the ions held, on the structure from r²SCAN", "program": "dft", "known_error": "In our tests of HSE06 on 19 crystals without moments, the electronic permittivity was typically 2% from the measured one, and at worst 35% too low."}, "notes": ["Those differ slightly, which adds to the error of any difference between the runs, and can by itself fail a check.", "The indices and the reflectance, at normal incidence, hold well below the gap and above the vibrations, and the polarisability is by Clausius and Mossotti's relation. A single permittivity is a mean over directions, and the single index and the reflectance follow from the mean electronic permittivity. The principal indices are listed lowest first, and the birefringence is their spread.", "Tensors have x along a and y in the plane of a and b, and a Born tensor is that of the atom at its site's listed position, with a row for each direction of the field. An element's sites are numbered in the structure's order.", "The structure's stability wasn't tested in HSE06.", "The remaining notes are on the crystal's structure and ground state.", "The gap in r²SCAN is typically 20 to 30% too narrow, by our tests."], "caution": "Some of these results are doubtful; see the notes after them.", "structure": {"cell": {"a": 12.328, "b": 5.71, "c": 7.073}, "sites": [["Ba", "4c", 0.1004, 0.25, 0.0769], ["Y", "4c", 0.2079, 0.25, 0.6198], ["Y", "4c", 0.4255, 0.25, 0.8994], ["Zn", "4c", 0.3497, 0.25, 0.3087], ["O", "4c", 0.3993, 0.25, 0.5738], ["O", "8d", 0.0657, 0.5029, 0.6659], ["O", "8d", 0.2249, 0.4984, 0.358]], "relaxed_in": "r²SCAN", "starting_structure": "a measured one from the Crystallography Open Database"}, "values": {"electronic_permittivity": 3.97, "refractive_index": 1.99, "principal_refractive_indices": [1.984, 1.994, 2.002], "birefringence": 0.018, "reflectance_below_the_gap": 0.11, "electronic_polarisability_Å3_per_formula_unit": 14.8, "electronic_permittivity_tensor": [[4.01, 0, 0], [0, 3.98, 0], [0, 0, 3.94]], "born_charges_e": [{"site": "Ba", "mean": 2.77, "tensor": [[2.85, 0, 0.13], [0, 2.87, 0], [0.1, 0, 2.58]]}, {"site": "Y1", "mean": 3.65, "tensor": [[3.59, 0, -0.09], [0, 3.65, 0], [-0.09, 0, 3.72]]}, {"site": "Y2", "mean": 3.76, "tensor": [[3.9, 0, 0.01], [0, 3.63, 0], [0.09, 0, 3.74]]}, {"site": "Zn", "mean": 2.1, "tensor": [[2.04, 0, -0.3], [0, 2.34, 0], [-0.28, 0, 1.91]]}, {"site": "O1", "mean": -2.47, "tensor": [[-2.54, 0, -0.04], [0, -2.08, 0], [-0.02, 0, -2.79]]}, {"site": "O2", "mean": -2.42, "tensor": [[-2.55, -0.12, -0.15], [-0.16, -2.58, -0.04], [-0.08, -0.01, -2.13]]}, {"site": "O3", "mean": -2.48, "tensor": [[-2.37, 0.26, 0.14], [0.26, -2.63, 0.41], [0.15, 0.39, -2.45]]}]}, "ground_state": {"method": "r²SCAN", "program": "dft", "energy_above_hull_meV_per_atom": 1, "magnetic_order": "none"}, "notes_on_the_results": {"notes": ["The field's k-mesh was a little too coarse. So HSE06's response is corrected by two thirds of the change that r²SCAN shows from that mesh to a converged one, since HSE06's electronic permittivity changed by about that share in our tests. Uncorrected, the mean electronic permittivity is 3.94."]}, "run_times": {"this_property": ["HSE06 single point (36 atoms, 6 k-points): 24 s on 16 vCPUs (AMD EPYC).", "HSE06 DFPT permittivity and Born charges with their ground state (36 atoms, 6 k-points): 15 min on 16 vCPUs (AMD EPYC).", "r²SCAN DFPT permittivity and Born charges with their ground state (36 atoms, 6 k-points): 1.8 min on 16 vCPUs (AMD EPYC).", "r²SCAN DFPT permittivity and Born charges with their ground state (36 atoms, 24 k-points, further k-points of its own for the field's response): 46 s on 16 vCPUs (AMD EPYC).", "Together these used 4.7 vCPU-hours."]}}